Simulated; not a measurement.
{"formula": "TiCo", "space_group": "Pm-3m", "property": "relaxed structure and ground state", "method": {"name": "r²SCAN0", "program": "dft", "in_general": "The crystal is relaxed with density functional theory in a plane-wave PAW code, using r²SCAN0, a hybrid of r²SCAN with a quarter of exact exchange, with spin. DFT starts from a learned potential's guess (PET-MAD or PET-OMat) where that lies near the starting structure, and from the starting structure too where the guess goes far. A few collinear magnetic orders are tried wherever a moment survives, and the relaxation keeps the starting symmetry unless such an order lowers it. All this is at 0 K, for perfectly ordered crystals, without zero-point energy, spin–orbit coupling, a Hubbard U or long-range dispersion forces. Here r²SCAN relaxes each crystal first and searches its magnetic orders. r²SCAN0 then relaxes it again on a coarser k-mesh, and its energy is corrected to the usual mesh by the change that r²SCAN shows between the two. In HSE06, where we tested it, that leaves an error of about 2 meV per atom in an insulator, and up to 20 in a metal. Where both functionals give a crystal no moments and a gap of over 0.15 eV, and r²SCAN shows that the coarser mesh displaces its structure, that is corrected in the same way.", "caveats": ["In a magnetic alloy or element, r²SCAN0 has several states of the d orbitals, and one of lower symmetry may lie below this one. In our tests in HSE06 one did in four of eight such metals, by 0.04 to 0.21 eV per atom. Opposed spins can themselves lower the symmetry and reach such a state, so the difference between the two orders may be off by as much.", "The hcp Co that was compared keeps the crystal's symmetry. In our tests in HSE06, a state of its d orbitals with lower symmetry lay up to 0.11 eV per atom below that, though still above fcc Co."]}, "notes": ["In a magnetic alloy or element, r²SCAN0 has several states of the d orbitals, and one of lower symmetry may lie below this one. In our tests in HSE06 one did in four of eight such metals, by 0.04 to 0.21 eV per atom. Opposed spins can themselves lower the symmetry and reach such a state, so the difference between the two orders may be off by as much.", "r²SCAN0 began from r²SCAN's result, and ran on a coarser k-mesh. Its energy is corrected to the usual mesh by the change that r²SCAN shows between the two, which in a metal leaves it uncertain by 5 to 20 meV per atom.", "The hcp Co that was compared keeps the crystal's symmetry. In our tests in HSE06, a state of its d orbitals with lower symmetry lay up to 0.11 eV per atom below that, though still above fcc Co."], "values": {"volume_Å3_per_atom": 13.84, "density_g_per_cm3": 6.4, "formation_energy_eV_per_atom": -0.495, "band_gap_eV": 0.0, "magnetic_order": "ferrimagnetic", "net_spin_moment_μB_per_formula_unit": 0.96, "largest_atomic_spin_moment_μB": 1.91}, "structure": {"cell": {"a": 3.025}, "sites": [["Ti", "1a", 0, 0, 0], ["Co", "1b", 0.5, 0.5, 0.5]], "relaxed_in": "r²SCAN0", "starting_structure": "a calculated one from the Materials Project", "before_relaxation": {"space_group": "Pm-3m", "cell": {"a": 2.986}, "sites": [["Ti", "1a", 0, 0, 0], ["Co", "1b", 0.5, 0.5, 0.5]]}}, "notes_on_the_results": {"notes": ["Relaxed TiCo: space group Pm-3m, 2 atoms in the primitive cell, 13.84 Å³ per atom, 6.40 g/cm³", "Neighbours: Ti has 8 Co at 2.62 Å and 6 Ti at 3.03 Å. Co has 8 Ti at 2.62 Å and 6 Co at 3.03 Å.", "Formation energy: −0.495 eV per atom, from ω-Ti (space group P6/mmm, ferrimagnetic in the lowest state that our search found in r²SCAN0, unlike the real metal; r²SCAN0 puts this form 99 meV per atom lower than hcp Ti) and hcp Co (space group P6_3/mmc, antiferromagnetic in the lowest state that our search found in r²SCAN0, unlike the real metal).", "Magnetism: ferrimagnetic, with a net moment of 0.96 μB per formula unit (μ₀M = 0.406 T). The moments within atomic spheres, whose radii are about 0.4 of each atom's shortest bond and so grow with it, are Ti −0.55, Co 1.91 μB. r²SCAN searched the magnetic orders from seven collinear starts, and its best whose large Co spins aren't parallel was then relaxed in r²SCAN0 too. In r²SCAN0 that lies 190 meV per Co above the ferrimagnet that is given here, give or take 40 on these k-meshes. In r²SCAN itself, the best order with opposed spins lies 84 meV per Co above parallel spins.", "r²SCAN had relaxed the crystal to 13.34 Å³ per atom.", "Band gap (r²SCAN0): none, so it is a metal."]}, "run_times": {"this_calculation": ["r²SCAN single point, 12 runs: from 4 s (2 atoms, 500 k-points, spin-polarised) to 31 s (4 atoms, 3,600 k-points, spin-polarised) on 4 vCPUs, summing to 2.6 min.", "r²SCAN single point (8 atoms, 2,048 k-points, spin-polarised): 12 s on 16 vCPUs (AMD EPYC).", "r²SCAN relaxation, 4 runs (spin-polarised): from 9 s (2 atoms, 8,192 k-points, 4 steps) to 23 s (4 atoms, 810 k-points, 6 steps) on 4 vCPUs, summing to 52 s.", "r²SCAN relaxation, 2 runs (spin-polarised): 10 s (8 atoms, 392 k-points, 6 steps) and 20 s (4 atoms, 3,872 k-points, 5 steps) on 16 vCPUs.", "r²SCAN0 single point, 6 runs (spin-polarised): from 2.8 min (2 atoms, 2,048 k-points) to 8.0 min (4 atoms, 1,024 k-points) on 16 vCPUs, summing to 28 min.", "r²SCAN0 relaxation, 2 runs (spin-polarised): 7.7 min (2 atoms, 2,048 k-points, 4 steps) and 59 min (4 atoms, 1,024 k-points, 5 steps) on 16 vCPUs (Intel Xeon).", "Together these used 26 vCPU-hours."]}}